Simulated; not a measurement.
{"formula": "CaIn2F8", "space_group": "C2/m", "property": "point defect", "of": {"defect": "F vacancy", "site": ["F", "4i", 0.1883, 0, 0.811]}, "method": {"name": "DD-RSH-CAM supercell at one k-point, with the atoms held where r²SCAN left them after a search in PBEsol, and corrected for its size", "program": "VASP 6.6.1, with our DFT code for the band gap and the permittivities, and pydefect 0.10.1 for the correction", "known_error": "Seven anion vacancies' levels were 0.2 eV from measured ones on average."}, "notes": ["Charges from +1 to −1 were calculated, in a supercell of 88 atoms whose images lie 11.5 Å apart. There, at one mean-value k-point, away from Γ, VASP relaxed nine defect structures with PBEsol, and then, with r²SCAN, the best at each charge that the defect held. A relaxation stops, often at its first step in the second functional, once it is predicted to gain under 4 meV more in the first or 8 meV in the second, and that gain is counted. One that runs out of steps may have up to 50 meV left. The size correction (after Kumagai and Oba) uses a static permittivity of 5.0 to 10.6 by axis. Of three sites it is on the one that is lowest at a charge of +1, by 0.09 and 0.12 eV in PBEsol. Its other charges were started only there, and on another site its levels may differ.", "The remaining notes are on the crystal's structure and ground state.", "The gap of a halide in r²SCAN is typically 25 to 35% too narrow, by our tests."], "caution": "Some of these results are doubtful; see the notes after them.", "values": {"host_band_gap_eV": 11.08, "stable_charges": [1, 0, -1], "transition_levels": [{"charges": "+1/0", "above_valence_band_eV": 8.76, "below_conduction_band_eV": 2.32}, {"charges": "0/-1", "above_valence_band_eV": 8.95, "below_conduction_band_eV": 2.13}]}, "structure": {"cell": {"a": 8.886, "b": 6.689, "c": 5.512, "beta": 103.21}, "sites": [["Ca", "2a", 0, 0, 0], ["In", "4i", 0.3192, 0, 0.5561], ["F", "4i", 0.1883, 0, 0.811], ["F", "4i", 0.438, 0, 0.2683], ["F", "8j", 0.1433, 0.1921, 0.3206]], "relaxed_in": "r²SCAN", "starting_structure": "a calculated one from the Alexandria database"}, "ground_state": {"method": "r²SCAN", "program": "our DFT code", "energy_above_hull_meV_per_atom": 33, "magnetic_order": "none"}, "notes_on_the_results": {"notes": ["VASP then ran DD-RSH-CAM on three of the defect's structures and on the perfect cell, with the atoms held. Those are the states that were stable in r²SCAN or might become so, and the hybrid hasn't tested any other charge. The valence-band top is the perfect cell's highest level, moved by r²SCAN's step from its k-point to the true top, and the gap of 11.1 eV is DD-RSH-CAM's by our DFT code. DD-RSH-CAM's share of exact exchange falls from 100% at short range to 46% at long range, which is the inverse of the crystal's electronic permittivity, and is half way between at 0.3 Å.", "As the Fermi level rises through the gap, the defect's charge goes from +1 to 0, then −1. (+1/0) lies 8.76 eV above the valence-band top and 2.32 eV below the conduction-band bottom. (0/−1) lies 8.95 eV above the valence-band top and 2.13 eV below the conduction-band bottom.", "Counting from the valence-band top, the study from r²SCAN's energies, in HSE06's gap of 6.9 eV, has (+1/0) at 5.70 eV; (0/−1) at 5.81 eV. That puts (+1/0) 1.20 eV and (0/−1) 1.09 eV below HSE06's conduction-band bottom.", "At a charge of +1, its nearest In (at first 2.02 Å away) moves about 0.25 Å outwards, and its nearest Ca (at first 2.16 Å away) moves about 0.05 Å inwards. At a charge of 0, with one unpaired electron and 69% of the atoms' spin on one In, its nearest In (at first 2.02 Å away) moves about 0.1 Å inwards, and its nearest Ca (at first 2.16 Å away) moves about 0.05 Å inwards. At a charge of −1, its nearest In (at first 2.02 Å away) moves about 0.7 Å inwards, and its nearest Ca (at first 2.16 Å away) moves about 0.15 Å outwards.", "At a charge of −1, DD-RSH-CAM leaves a force of 0.7 eV/Å, net of any in the perfect cell, on an atom, so that state might gain up to some tenths of an eV by relaxing.", "The charge 0 is stable by only 0.09 eV, which is within this method's error, so it may not be stable at all. In our tests on seven alkali halides, DD-RSH-CAM's gap was within 0.45 eV of the measured one in five, and 0.8 and 1.3 eV too wide in the two fluorides. So this gap may be too wide, and levels may lie nearer one edge or both than is given."]}, "run_times": {"this_property": ["Our DFT code, r²SCAN DFPT permittivity and Born charges with their ground state (11 atoms, 60 k-points, further k-points of its own for the field's response): 11 s on 16 vCPUs (AMD EPYC).", "Our DFT code, RPA@r²SCAN dielectric matrix at one q-point with its ground state (11 atoms, 4 k-points, 665 empty bands, 150 eV screening cutoff): 16 s on 16 vCPUs (Intel Xeon).", "Our DFT code, DD-RSH-CAM single point (11 atoms, 36 k-points): 28 s on 16 vCPUs (Intel Xeon).", "Our DFT code, r²SCAN single point (11 atoms, 60 k-points): 13 s on 4 vCPUs (Intel Xeon).", "Our DFT code, HSE06 single point (11 atoms, 36 k-points): 15 s on 16 vCPUs (AMD EPYC).", "Our DFT code, r²SCAN single point with band energies (11 atoms, 147 k-points, bands at 4 k-points): 11 s on 4 vCPUs (Intel Xeon).", "Our DFT code, r²SCAN DFPT Γ-point phonons, permittivity and Born charges with their ground state (11 atoms, 60 k-points, further k-points of its own for the field's response): 20 s on 16 vCPUs (AMD EPYC).", "pydefect, finite-size charge corrections, 10 runs: 2 to 3 s each on 4 vCPUs, summing to 21 s.", "Its runs, timed or not, include those on the perfect crystal, and the semilocal search for the defect's structures."]}}